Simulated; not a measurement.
{"material": "amorphous La₅₅Hf₂₇Zr₁₈ oxide", "family": "amorphous high-κ oxides", "design": {"base": "La", "second": "Hf", "second_percent": 27, "third": "Zr", "third_percent": 18, "fourth": null, "fourth_percent": 0, "nitrogen": 0}, "nominal_atomic_percent": {"Hf": 9.91, "La": 20.18, "O": 63.3, "Zr": 6.61}, "method": "One cell of this glass, which learned potentials quenched from the melt and DFT then relaxed. One cell's values scatter about the glass's. Springs kept the hot anions from pairing. So fast a quench leaves more disorder than a real glass has, and the composition may really crystallise or unmix. VASP then calculated the cells in r²SCAN+rVV10 at one k-point, without spin. A cell counts as relaxed if no force is over 0.15 eV/Å. A learned potential proposes how the ions follow a strain or a field, and directions in which it slides are pinned. That can leave one cell's modulus a fifth too high. The moduli are Voigt's averages, an upper bound. Neighbours are counted within 1.32 times the cation's usual distance to its three nearest anions, and their means are over the cations. The mean bond length averages each kind of bond's median. The formation energy is from the elements' crystals and molecules, whose runs had their own cutoff and k-meshes, with no correction. The electrons' responses are plain r²SCAN's. The spectrum is of independent electrons on a finer mesh, with the empty bands raised by HSE06's shift. Tauc's line is fitted where α is 30,000 to 200,000 per cm, and no gap is given where it ends well below the cells' lowest transitions. The index is at 633 nm, from ε∞ in a finite field, with that spectrum's dispersion.", "check_against_measurements": {"summary": "Against measurements on dense films and bulk glasses of oxides and oxynitrides, this method's mean error, and its root-mean-square error in a change, were: density 1% low and 5% (45 cases); Young's modulus 18% low and 21% (29 cases); index 1% high and 3% (34 cases); dielectric constant κ 3% low and 37% (76 cases); Tauc gap 13% low and 23% (31 cases, and 1 with no value). Over amorphous materials of all sorts, they were 1% high and 2% for 50 bond lengths, and 1% high and 13% for 53 coordination numbers. No formation energy or thermal conductivity was compared.", "properties": {"density": {"bar": "met", "least_change_taken_as_resolved": "12%"}, "Young's modulus": {"bar": "missed, with an error in a change of 21% (23% among films), against a bar of 11% and 64% for predicting no change", "least_change_taken_as_resolved": "26%"}, "refractive index": {"bar": "missed, with an error in a change of 4.1% among films, against a bar of 3.5% and 19% for predicting no change", "least_change_taken_as_resolved": "7%"}, "dielectric constant κ": {"bar": "missed, with an error in a change of 37% (45% among films), against a bar of 15% and 90% for predicting no change", "least_change_taken_as_resolved": "57%"}, "Tauc gap": {"bar": "missed, with an error in a change of 23%, against a bar of 9% and 39% for predicting no change", "least_change_taken_as_resolved": "26%"}, "mean bond length": {"bar": "missed, with an error in a change of 2.7% among films, against a bar of 2% and 22% for predicting no change", "least_change_taken_as_resolved": "4%"}, "mean coordination number": {"bar": "missed, with an error in a change of 13% (15% among films), against a bar of 10% and 69% for predicting no change", "least_change_taken_as_resolved": "17%"}}}, "known_limit": "In the comparison with measurements, five of nine films with much La or Zr had a calculated κ of 1.6 to 1.8 times the measured one, though two of LaLuO₃ had a third too little. So a rise in κ that comes from adding either may not be real.", "atoms_in_the_cell": {"Hf": 10, "La": 20, "O": 62, "Zr": 6}, "density_g_per_cm3": 6.776, "youngs_modulus_gpa": 94.078, "mean_coordination": 6.417, "mean_bond_length_angstrom": 2.316, "formation_energy_ev_per_atom": -3.713, "bulk_modulus_gpa": 102.852, "shear_modulus_gpa": 34.907, "failures": [], "structure_from_the_learned_potential": {"cubic_cell_side_angstrom": 11.435, "positions_angstrom": {"Hf": [[8.334, 4.585, 8.063], [4.607, 3.345, 8.17], [9.525, 8.819, 1.624], [2.552, 9.201, 6.926], [5.03, 0.433, 11.326], [2.933, 2.991, 11.42], [5.97, 3.408, 5.29], [4.841, 6.018, 0.607], [6.356, 8.794, 1.618], [6.884, 3.155, 10.411]], "La": [[10.567, 2.613, 2.163], [10.564, 2.944, 9.799], [1.142, 5.951, 1.927], [6.896, 2.797, 2.174], [2.037, 0.728, 8.692], [3.263, 2.817, 3.169], [6.883, 0.435, 8.154], [8.483, 7.604, 4.454], [8.948, 5.543, 0.682], [10.757, 6.761, 7.061], [0.294, 8.6, 10.458], [3.233, 9.337, 2.483], [2.116, 5.602, 9.371], [10.412, 10.692, 7.698], [1.089, 0.055, 0.583], [0.805, 3.019, 6.161], [2.737, 6.094, 5.3], [7.937, 0.047, 4.422], [7.96, 8.449, 9.673], [0.282, 9.168, 4.343]], "O": [[8.503, 3.204, 0.18], [9.992, 8.622, 5.891], [5.066, 1.609, 4.315], [8.628, 0.184, 6.55], [3.854, 6.717, 10.508], [5.42, 1.953, 9.505], [3.086, 0.971, 10.842], [4.709, 4.83, 6.665], [4.677, 2.241, 1.027], [2.383, 1.513, 4.916], [5.331, 10.46, 9.902], [1.653, 2.294, 1.442], [6.573, 7.555, 5.741], [9.925, 5.921, 4.969], [8.135, 2.639, 8.894], [5.268, 4.18, 3.631], [3.28, 4.763, 1.094], [2.825, 9.384, 0.021], [7.606, 2.521, 4.554], [4.084, 7.828, 6.339], [3.565, 10.113, 4.943], [5.58, 2.081, 6.825], [7.39, 4.675, 6.088], [7.846, 9.895, 0.774], [1.295, 10.466, 2.614], [1.293, 7.789, 6.099], [4.805, 7.402, 2.055], [1.791, 4.459, 3.968], [3.627, 10.909, 7.472], [5.125, 10.502, 1.353], [7.898, 7.529, 2.121], [10.846, 7.585, 2.437], [0.975, 6.492, 11.018], [9.938, 4.117, 6.959], [1.39, 3.276, 10.134], [6.339, 4.557, 8.792], [3.834, 4.06, 9.866], [1.014, 10.433, 6.578], [0.571, 10.781, 9.705], [8.592, 10.905, 9.613], [0.022, 1.654, 7.941], [10.465, 10.231, 0.587], [6.336, 9.391, 3.65], [6.054, 10.858, 6.092], [6.371, 4.716, 0.354], [2.533, 8.418, 8.785], [10.933, 4.531, 1.11], [1.342, 5.194, 7.115], [9.341, 9.729, 3.46], [9.441, 5.044, 9.653], [7.97, 6.617, 7.91], [6.938, 1.192, 11.354], [10.293, 8.462, 8.689], [10.573, 2.743, 4.52], [3.045, 2.396, 7.331], [5.643, 7.949, 8.586], [8.705, 4.265, 2.863], [2.098, 7.575, 3.457], [6.022, 7.865, 11.26], [8.604, 1.044, 2.163], [9.452, 7.722, 11.271], [10.54, 1.345, 0.069]], "Zr": [[8.825, 0.217, 0.196], [9.133, 4.064, 4.897], [4.185, 8.7, 10.072], [3.963, 0.742, 5.805], [5.981, 6.507, 7.323], [5.368, 9.195, 5.381]]}}, "structure_relaxed_by_dft": {"cubic_cell_side_angstrom": 11.436, "positions_angstrom": {"Hf": [[8.332, 4.574, 8.043], [4.613, 3.339, 8.168], [9.523, 8.83, 1.636], [2.552, 9.208, 6.905], [5.03, 0.435, 11.32], [2.93, 2.993, 11.418], [5.963, 3.416, 5.293], [4.855, 6.027, 0.582], [6.354, 8.794, 1.616], [6.892, 3.146, 10.408]], "La": [[10.553, 2.627, 2.13], [10.559, 2.926, 9.774], [1.147, 5.945, 1.946], [6.889, 2.813, 2.174], [2.035, 0.707, 8.693], [3.26, 2.828, 3.169], [6.874, 0.425, 8.157], [8.466, 7.603, 4.466], [8.949, 5.553, 0.678], [10.744, 6.766, 7.059], [0.287, 8.599, 10.476], [3.247, 9.322, 2.488], [2.11, 5.582, 9.386], [10.404, 10.67, 7.7], [1.085, 0.056, 0.598], [0.791, 3.006, 6.157], [2.726, 6.097, 5.32], [7.92, 0.053, 4.423], [7.953, 8.451, 9.693], [0.277, 9.165, 4.33]], "O": [[8.511, 3.188, 0.18], [9.977, 8.64, 5.9], [5.072, 1.626, 4.327], [8.618, 0.16, 6.552], [3.877, 6.717, 10.472], [5.417, 1.945, 9.515], [3.082, 0.975, 10.836], [4.696, 4.822, 6.664], [4.666, 2.239, 1.035], [2.391, 1.524, 4.919], [5.343, 10.458, 9.907], [1.646, 2.297, 1.445], [6.578, 7.572, 5.757], [9.923, 5.927, 4.958], [8.135, 2.635, 8.881], [5.268, 4.189, 3.63], [3.288, 4.77, 1.081], [2.827, 9.38, 0.045], [7.608, 2.534, 4.551], [4.09, 7.817, 6.366], [3.547, 10.094, 4.958], [5.602, 2.087, 6.833], [7.387, 4.686, 6.08], [7.848, 9.891, 0.768], [1.308, 10.46, 2.612], [1.29, 7.798, 6.112], [4.801, 7.404, 2.041], [1.809, 4.461, 3.98], [3.639, 10.904, 7.481], [5.131, 10.502, 1.35], [7.907, 7.541, 2.134], [10.882, 7.612, 2.411], [1.012, 6.517, 11.052], [9.94, 4.099, 6.939], [1.386, 3.286, 10.131], [6.339, 4.546, 8.78], [3.846, 4.049, 9.869], [1.014, 10.452, 6.58], [0.563, 10.786, 9.719], [8.575, 10.886, 9.608], [0.019, 1.642, 7.928], [10.466, 10.241, 0.596], [6.327, 9.387, 3.652], [6.038, 10.876, 6.088], [6.378, 4.716, 0.337], [2.535, 8.461, 8.786], [10.93, 4.552, 1.114], [1.344, 5.184, 7.131], [9.35, 9.749, 3.466], [9.431, 5.032, 9.641], [7.975, 6.612, 7.91], [6.932, 1.196, 11.355], [10.309, 8.445, 8.691], [10.57, 2.738, 4.486], [3.068, 2.356, 7.322], [5.665, 7.966, 8.594], [8.697, 4.287, 2.86], [2.103, 7.565, 3.47], [6.057, 7.837, 11.27], [8.587, 1.032, 2.161], [9.457, 7.73, 11.283], [10.53, 1.339, 0.054]], "Zr": [[8.811, 0.212, 0.194], [9.134, 4.061, 4.882], [4.174, 8.71, 10.059], [3.969, 0.755, 5.828], [5.981, 6.51, 7.336], [5.363, 9.194, 5.391]]}}, "run_times": ["melt and quench on the learned potential PET-MAD-S 1.6 (with VASP's single points, to correct its pressure), 6 runs (98 to 101 atoms): 8,328 to 14,614 s each on 4 vCPUs (AMD EPYC).", "r²SCAN+rVV10 relaxation in VASP, 6 runs (98 to 101 atoms): 490 to 8,984 s each on 16 vCPUs (AMD EPYC, Intel Xeon).", "r²SCAN response to a field in VASP, 4 runs (98 to 101 atoms): 2,161 to 4,485 s each on 16 vCPUs (AMD EPYC, Intel Xeon).", "r²SCAN+rVV10 force constants in VASP, 4 runs (98 to 101 atoms): 813 to 2,324 s each on 16 vCPUs (AMD EPYC, Intel Xeon).", "r²SCAN+rVV10 elastic constants in VASP, 6 runs (98 to 101 atoms): 2,057 to 4,675 s each on 16 vCPUs (AMD EPYC, Intel Xeon).", "HSE06 levels in VASP, 4 runs (98 to 101 atoms): 388 to 651 s each on 16 vCPUs (AMD EPYC, Intel Xeon).", "r²SCAN optical spectrum in VASP, 4 runs (98 to 101 atoms): 1,028 to 1,644 s each on 16 vCPUs (AMD EPYC).", "r²SCAN response to a field in VASP (again, by damped steps, as the Born charges had missed their sum rule) (101 atoms): 3,292 s on 16 vCPUs (Intel Xeon)."]}